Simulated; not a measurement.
{"formula": "CaCu4As2", "space_group": "R-3m", "property": "electric field gradients and quadrupole couplings", "method": {"name": "r²SCAN", "program": "dft", "known_error": "In our tests on 74 crystals, 83 quadrupole couplings of various elements lay typically 10% from the measured ones, and within 25% four times in five, though small ones can be far off."}, "notes": ["The gradients are for atoms at rest. Vzz is the tensor's principal value of largest size. A coupling is the size of eQVzz/h, for the isotope's tabulated quadrupole moment Q (Stone, IAEA, INDC(NDS)-0833, 2021). A site's number counts its element's sites in the structure's order.", "The remaining notes are on the crystal's structure and ground state.", "A real form can lie above another if it is made at high pressure or temperature. DFT can also misrank two forms, as r²SCAN puts rutile above anatase, and hcp Co above bcc."], "caution": "Some of these results are doubtful; see the notes after them.", "values": {"sites": {"Ca": {"Vzz_1e21_V_per_m2": -0.56, "asymmetry": 0.0, "isotope": "43Ca", "quadrupole_coupling_size_MHz": 0.555, "highest_NQR_line_MHz": 0.119}, "Cu1": {"Vzz_1e21_V_per_m2": 0.49, "asymmetry": 0.0, "Vzz_axis": "along c (towards a neighbouring As)", "isotope": "63Cu", "quadrupole_coupling_size_MHz": 2.63, "highest_NQR_line_MHz": 1.31}, "Cu2": {"Vzz_1e21_V_per_m2": 3.68, "asymmetry": 0.0, "Vzz_axis": "along c", "isotope": "63Cu", "quadrupole_coupling_size_MHz": 19.6, "highest_NQR_line_MHz": 9.78}, "As": {"Vzz_1e21_V_per_m2": 1.31, "asymmetry": 0.0, "isotope": "75As", "quadrupole_coupling_size_MHz": 9.87, "highest_NQR_line_MHz": 4.93}}}, "structure": {"cell": {"a": 4.12, "c": 22.65}, "sites": [["Ca", "3a", 0, 0, 0], ["Cu", "6c", 0, 0, 0.1449], ["Cu", "6c", 0, 0, 0.4386], ["As", "6c", 0, 0, 0.2523]], "relaxed_in": "r²SCAN", "starting_structure": "a calculated one from the Materials Project"}, "ground_state": {"method": "r²SCAN", "program": "dft", "energy_above_hull_meV_per_atom": 15, "magnetic_order": "none"}, "notes_on_the_results": {"notes": ["By Löwdin's projections, Cu1's d orbitals hold 9.81 electrons, and dxy + dx²−y² − (dxz + dyz)/2 − dz² is +0.03, with z along the axis of Vzz; Cu2's d orbitals hold 9.78 electrons, and dxy + dx²−y² − (dxz + dyz)/2 − dz² is −0.04, with z along the axis of Vzz. These counts move charge from anions to cations, so they compare only between sites with like neighbours, and to about 0.03 electron. A positive imbalance makes Vzz more positive, but uneven p orbitals, which aren't counted, often outweigh it.", "At Ca and As, a coarser mesh of k-points may change the gradient by up to a quarter, or by 0.04 × 10²¹ V/m² where it is small.", "The remaining notes are on the crystal's structure and ground state.", "The crystal lies 15 meV per atom above another structure of this formula, one built by analogy with a form of CaCu₄P₂, in space group P4_2/mnm."]}, "run_times": {"this_property": ["r²SCAN single point with electric field gradients (7 atoms, 4,000 k-points): 21 s on 16 vCPUs (AMD EPYC).", "r²SCAN single point with electric field gradients (7 atoms, 2,048 k-points): 21 s on 4 vCPUs (AMD EPYC).", "r²SCAN single point (7 atoms, 864 k-points): 18 s on 4 vCPUs (AMD EPYC).", "Together these used 8.2 vCPU-minutes."]}}